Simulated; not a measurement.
{"formula": "Rb2SOF4", "space_group": "Cmcm", "property": "effective masses", "method": {"name": "r²SCAN without spin–orbit coupling or phonons, as the bare bands' conductivity masses, averaged over each edge's carriers at 300 K", "program": "The DFT code and BoltzTraP2 26.3.1", "known_error": "We have no test on bands as narrow as its holes', whose masses depend strongly on the functional, and whose real carriers often hop as small polarons, while in our tests the electrons' masses of 12 semiconductors were 8% off HSE06's."}, "notes": ["A carrier's mass is the harmonic mean over directions.", "The distance to the next band is the least at one k-point, among the states within 0.1 eV of the edge.", "Values are capped at 50 mₑ. A heavier mass is only rough, and the interpolation's noise can make it far too light.", "Coordinates of k are in the reciprocal axes of the conventional cell.", "The remaining notes are on the crystal's structure and ground state.", "The gap of a halide in r²SCAN is typically 25 to 35% too narrow, by our tests."], "values": {"electron_mass_mₑ": 3.0, "electron_masses_by_direction_mₑ": {"along a": 1.3, "along c": 5.9, "along b": 12}, "electron_density_of_states_mass_mₑ": 5.1, "effective_density_of_conduction_states_at_300_K_per_cm3": 2.9e+20, "conduction_bottom_at": "near k = (0, 0, 0.2)", "distance_to_the_next_conduction_band_eV": 0.02, "hole_mass_mₑ": 15, "hole_masses_by_direction_mₑ": {"along a": 5.7, "along c": 35, "along b": "over 50"}, "hole_density_of_states_mass_mₑ": 22, "effective_density_of_valence_states_at_300_K_per_cm3": 2.6e+21, "valence_top_at": "near k = (0.41, 0.04, 0)", "distance_to_the_next_valence_band_eV": 0.0}, "structure": {"cell": {"a": 6.056, "b": 13.695, "c": 6.732}, "sites": [["Rb", "4c", 0, 0.0405, 0.25], ["Rb", "4c", 0, 0.7359, 0.25], ["S", "4c", 0, 0.376, 0.25], ["O", "4c", 0, 0.2706, 0.25], ["F", "16h", 0.2275, 0.3854, 0.051]], "relaxed_in": "r²SCAN", "starting_structure": "a calculated one, made by putting other elements into a structure from the Materials Project or the Crystallography Open Database and relaxing it with the learned potential PET-OMat"}, "ground_state": {"method": "r²SCAN", "program": "dft", "energy_above_hull_meV_per_atom": 10, "magnetic_order": "none"}, "notes_on_the_results": {"notes": ["Holes, whose edge lies at a point near k = (0.41, 0.04, 0): 5.65 mₑ along a, 35.2 along c and 780 along b, with a harmonic mean of 14.5. Their density-of-states mass, with all bands and valleys, is 21.8 mₑ. At the edge's own wavevector, the next band lies 0.05 eV lower. Among the states within 0.1 eV of the edge, that vertical distance falls to zero."]}, "run_times": {"this_property": ["r²SCAN single point with band energies, 3 runs (16 atoms, 36 k-points): from 6 s (bands at 2 k-points) to 20 s (bands at 42 k-points) on 4 vCPUs, summing to 34 s.", "r²SCAN single point with band energies, 4 runs (16 atoms, 36 k-points): from 9 s (bands at 320 k-points) to 14 s (bands at 253 k-points) on 16 vCPUs, summing to 46 s.", "BoltzTraP2, band interpolation and Boltzmann transport (16 atoms, 6 bands, 547 irreducible k-points): 17 s on 4 vCPUs (AMD EPYC).", "Together these used 16 vCPU-minutes."]}}